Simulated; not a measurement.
{"formula": "Sr2RhTaO6", "space_group": "I4/m", "property": "relaxed structure and formation energy", "method": {"name": "r²SCAN", "program": "dft", "known_error": "On oxides and halides in our tests, it missed measured formation enthalpies by 0.07 eV per atom and volumes by 1% on average. Its competing phases and elements may have used any of our builds. Put on one zero, their energies agreed within 0.13 meV per atom in nine of ten, but about one magnetic run in fifty ended in another state."}, "notes": ["The values with spin–orbit coupling rest on a further run, with no atom moved. All the others leave it out.", "The hull is built from a list of measured and predicted phases of these elements, in the same method. Most of those were relaxed by a learned potential and then loosely by DFT, which in a few left the potential's cell as it was.", "In our tests the cohesive energies of 22 transition metals missed by 0.4 eV per atom on average, and a compound carries its elements' errors in proportion.", "A label such as O1 counts that element's sites, in the structure's order.", "The formation energy is relative to fcc Sr (ferromagnetic in r²SCAN, unlike the real metal; the moments lower that metal by about 8 meV per Sr atom), fcc Rh, bcc Ta and O₂ molecules.", "In our tests on compounds of Rh, Ir, Pd, Pt or Au with oxygen or a halogen, the gap in r²SCAN was typically 30 to 50% narrower than HSE06's, which may itself be too wide."], "caution": "Some of these results are doubtful; see the notes after them.", "values": {"formation_energy_eV_per_atom": -2.747, "energy_above_hull_meV_per_atom": 0, "cohesive_energy_eV_per_atom": 6.15, "band_gap_eV": 1.56, "gap_is_direct": false, "least_direct_gap_eV": 1.57, "density_g_per_cm3": 7.37, "volume_Å3_per_atom": 12.51, "magnetic_order": "none", "formation_energy_with_spin_orbit_eV_per_atom": -2.748, "band_gap_with_spin_orbit_eV": 1.52, "least_direct_gap_with_spin_orbit_eV": 1.52, "dimensions_of_bonding": 3, "is_polar": false, "nearest_neighbours_Å": {"Ta–O": 1.97, "Rh–O": 2.03, "Sr–O": 2.61}, "neighbours": {"Sr": "12 O (4 at 2.61, 4 at 2.80 and 4 at 3.03 Å) [SrO₁₂ cuboctahedron]", "Rh": "6 O at 2.03 Å [RhO₆ octahedron]", "Ta": "6 O at 1.97 Å [TaO₆ octahedron]", "O1": "1 Ta at 1.97 Å, 1 Rh at 2.03 Å (Ta–O–Rh 180°) and 4 Sr at 2.80 Å", "O2": "1 Ta at 1.97 Å, 1 Rh at 2.03 Å (Ta–O–Rh 163°) and 4 Sr (2 at 2.61 and 2 at 3.03 Å)"}, "shortest_distances_of_other_pairs_Å": {"Sr–Rh": 3.44, "Sr–Ta": 3.44, "Sr–Sr": 3.95, "Rh–Ta": 3.95}, "lowest_mixture_of_other_formulas": [{"formula": "Sr5Ta4O15", "space_group": "P-3c1", "share_of_atoms": 0.533, "formation_energy_eV_per_atom": -3.329, "structure_is_from": "the Materials Project"}, {"formula": "SrRh2O4", "space_group": "Pnma", "share_of_atoms": 0.311, "formation_energy_eV_per_atom": -1.602, "structure_is_by_analogy": true}, {"formula": "Sr4RhTaO8", "space_group": "Cmmm", "share_of_atoms": 0.156, "formation_energy_eV_per_atom": -2.842, "structure_is_by_analogy": true}], "energy_above_that_mixture_meV_per_atom": -32}, "structure": {"cell": {"a": 5.593, "c": 8.001}, "sites": [["Sr", "4d", 0, 0.5, 0.25], ["Rh", "2a", 0, 0, 0], ["Ta", "2b", 0, 0, 0.5], ["O", "4e", 0, 0, 0.2534], ["O", "8h", 0.2157, 0.2913, 0]], "relaxed_in": "r²SCAN", "before_relaxation": {"source": "a calculated one, made by putting other elements into a structure from the Materials Project or the Crystallography Open Database and relaxing it with the learned potential PET-OMat", "space_group": "I4/m", "cell": {"a": 5.638, "c": 8.072}, "sites": [["Sr", "4d", 0, 0.5, 0.25], ["Rh", "2a", 0, 0, 0], ["Ta", "2b", 0, 0, 0.5], ["O", "4e", 0, 0, 0.2533], ["O", "8h", 0.2122, 0.2946, 0]]}}, "notes_on_the_results": {"notes": ["A learned potential took the relaxation's first steps, and DFT finished it. Its relaxation looked for no distortion of lower symmetry, except any that an order of spins or orbitals brings. A separate calculation of its harmonic phonons, in the same method, gave an imaginary mode. That may mean that the crystal would distort at 0 K. These values are for the structure as given.", "Through its 12 O, Sr shares faces with 6 Sr, 4 Rh and 4 Ta, and corners with 12 Sr. Through its 6 O, Rh shares faces with 8 Sr, and corners with 6 Ta. Through its 6 O, Ta shares faces with 8 Sr, and corners with 6 Rh.", "Another structure of this formula, one from our own calculations in space group P2_1/c, lies 1 meV per atom below the crystal, which counts as a tie, and has nearly the same volume.", "No moments survive from a start with parallel spins.", "The band gap is indirect, from the zone-boundary point k = (0.5, 0.5, 0) to Γ. The least direct gap lies at the zone-boundary point k = (0, 0, 1). Here k is in the reciprocal axes of the conventional cell."]}, "run_times": {"relaxation_and_ground_state": ["The learned potential PET-MAD, first guess at the structure, which DFT may not use (10 atoms): 11 s on 4 vCPUs (Intel Xeon).", "r²SCAN single point, 3 runs (10 atoms): from 5 s (4×4×4 k-mesh) to 12 s (300 k-points) on 4 vCPUs, summing to 25 s.", "r²SCAN relaxation (10 atoms, 4×4×4 k-mesh, 4 steps): 9 s on 4 vCPUs (AMD EPYC).", "r²SCAN single point with band energies, 2 runs (10 atoms, 4×4×4 k-mesh): 9 s (bands at 41 k-points) and 12 s (bands at 81 k-points) on 4 vCPUs (Intel Xeon).", "r²SCAN+SOC single point with band energies (10 atoms, 4×4×4 k-mesh, bands at 8 k-points): 12 s on 4 vCPUs (AMD EPYC).", "Together these used 5.2 vCPU-minutes."]}}